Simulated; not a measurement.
{"formula": "Pb3(PO4)2", "space_group": "C2/c", "property": "phonon spectrum", "method": {"name": "harmonic phonons by finite displacements in r²SCAN", "program": "The DFT code for the forces and phonopy 4.13 for the dynamical matrices, with our own scripts for the force constants, their interpolation and the sums", "known_error": "In our tests of r²SCAN on insulators without moments, the highest optical frequency at Γ, without any longitudinal shift, was typically 1.3% from the measured one (91 crystals) and the entropy at 298 K 1.2% (62), with nine in ten within about 6 and 4%, but one soft polar mode was 30% too low. Those tests had phonopy's usual interpolation, and not this one, which hasn't been tested against measurement. It's least sure for the softest sound waves, which it can make too stiff or too soft, and so for the displacements, above all in layers, chains or molecules."}, "notes": ["The force constants are from frozen waves at 6 distinct wavevectors, on a superlattice that is at least 14 Å across.", "The LO–TO splitting is from Born charges and ε∞ found by perturbation theory with r²SCAN.", "The optical frequencies at Γ are without the shift of the longitudinal modes.", "The sums over the modes are given whether or not the crystal survives to each temperature, and leave out anharmonicity and thermal expansion.", "An instability between the calculated wavevectors could be missed, as could a weak one to a uniform strain.", "The Debye temperature is that of a Debye spectrum with the same mean frequency, and can lie far from the usual one, which rests on the sound waves.", "Wavevectors q are in the reciprocal axes of the conventional cell.", "The vibrations are calculated without spin–orbit coupling, which can shift them with such heavy atoms.", "The remaining notes are on the crystal's structure and ground state.", "The gap in r²SCAN is typically 20 to 30% too narrow, by our tests.", "With spin–orbit coupling a gap in r²SCAN is usually too narrow, so it needn't be nearer the real one than the gap without."], "structure": {"cell": {"a": 11.008, "b": 8.802, "c": 8.897, "beta": 113.11}, "sites": [["Pb", "4e", 0, 0.0869, 0.25], ["Pb", "8f", 0.1474, 0.4538, 0.9389], ["P", "8f", 0.2133, 0.2017, 0.6994], ["O", "8f", 0.134, 0.3022, 0.2374], ["O", "8f", 0.1589, 0.0817, 0.5612], ["O", "8f", 0.1579, 0.3609, 0.6429], ["O", "8f", 0.1734, 0.157, 0.8429]], "relaxed_in": "r²SCAN", "starting_structure": "a measured one from the Crystallography Open Database"}, "values": {"has_imaginary_modes": false, "highest_frequency_cm-1": 1100, "optical_frequencies_at_gamma_cm-1": [33, 34, 37, 52, 56, 58, 60, 62, 64, 75, 76, 80, 83, 90, 91, 92, 92, 101, 113, 122, 129, 133, 133, 134, 145, 145, 145, 153, 170, 172, 183, 190, 192, 194, 211, 228, 231, 243, 248, 381, 392, 406, 415, 421, 424, 427, 463, 520, 520, 532, 538, 538, 540, 541, 554, 579, 581, 582, 586, 921, 921, 922, 927, 950, 959, 963, 966, 967, 973, 996, 1002, 1026, 1035, 1039, 1053], "highest_longitudinal_frequency_at_gamma_cm-1": 1100, "frequencies_at_zone_boundary_cm-1": {"q = (1, 0, 0)": [16, 37, 38, 45, 49, 50, 51, 53, 58, 58, 62, 63, 79, 82, 83, 86, 91, 97, 97, 103, 112, 112, 125, 129, 130, 133, 143, 147, 152, 166, 175, 182, 190, 200, 202, 202, 224, 224, 225, 242, 269, 269, 373, 379, 381, 384, 413, 418, 428, 453, 520, 523, 534, 538, 541, 548, 553, 555, 575, 578, 590, 601, 920, 922, 924, 925, 958, 959, 963, 969, 970, 980, 1025, 1025, 1026, 1036, 1039, 1093], "q = (0, 0, 1/2)": [26, 26, 34, 34, 43, 43, 56, 56, 61, 61, 64, 64, 72, 72, 81, 81, 85, 85, 91, 91, 106, 106, 130, 130, 138, 138, 147, 147, 153, 153, 161, 161, 184, 184, 189, 189, 206, 206, 229, 229, 265, 265, 386, 386, 411, 411, 426, 426, 447, 447, 525, 525, 533, 533, 542, 542, 553, 553, 578, 578, 585, 585, 921, 921, 924, 924, 961, 961, 966, 966, 972, 972, 1022, 1022, 1030, 1030, 1054, 1054], "q = (1/2, 1/2, 1/2)": [26, 34, 37, 38, 42, 46, 49, 49, 56, 58, 66, 67, 71, 73, 80, 82, 85, 95, 99, 102, 107, 110, 117, 127, 129, 129, 132, 149, 150, 160, 171, 174, 183, 188, 194, 205, 216, 234, 235, 245, 245, 251, 373, 385, 392, 406, 430, 431, 436, 437, 524, 529, 536, 540, 542, 542, 548, 549, 578, 584, 585, 594, 920, 922, 923, 924, 959, 965, 969, 970, 974, 975, 990, 1017, 1032, 1048, 1049, 1073], "q = (1/2, 1/2, 0)": [31, 35, 40, 41, 45, 49, 53, 53, 55, 59, 63, 64, 74, 75, 78, 80, 91, 94, 97, 102, 109, 111, 117, 130, 132, 134, 142, 142, 161, 163, 169, 176, 188, 192, 193, 194, 209, 228, 238, 240, 249, 254, 382, 384, 395, 403, 421, 422, 438, 442, 520, 522, 536, 539, 546, 546, 548, 549, 576, 576, 591, 599, 920, 921, 924, 925, 954, 960, 966, 967, 974, 987, 1001, 1011, 1028, 1040, 1053, 1084], "q = (1, 0, 1/2)": [38, 38, 40, 40, 49, 49, 52, 52, 58, 58, 61, 61, 74, 74, 89, 89, 91, 91, 103, 103, 110, 110, 117, 117, 143, 143, 145, 145, 164, 164, 179, 179, 196, 196, 211, 211, 217, 217, 242, 242, 253, 253, 370, 370, 385, 385, 420, 420, 439, 439, 526, 526, 536, 536, 542, 542, 554, 554, 576, 576, 597, 597, 920, 920, 924, 924, 963, 963, 969, 969, 980, 980, 1018, 1018, 1031, 1031, 1060, 1060]}, "dispersion_cm-1": {"(ζ, 0, 0)": {"ζ = 0": [0, 0, 0, 33, 34, 37, 52, 56, 58, 60, 62, 64, 76, 80, 83, 85, 90, 91, 92, 92, 111, 113, 122, 129, 133, 133, 134, 145, 145, 153, 170, 170, 183, 190, 190, 192, 209, 211, 228, 231, 243, 275, 381, 393, 406, 415, 421, 424, 427, 463, 520, 521, 532, 538, 538, 541, 549, 554, 579, 581, 582, 597, 921, 921, 922, 927, 951, 959, 963, 967, 973, 996, 1002, 1002, 1026, 1035, 1039, 1078], "ζ = 1/2*": [19, 25, 36, 44, 45, 47, 51, 53, 56, 59, 62, 64, 71, 78, 80, 88, 89, 96, 97, 102, 110, 114, 122, 127, 133, 134, 144, 152, 156, 157, 172, 182, 183, 187, 195, 199, 214, 219, 225, 228, 256, 272, 378, 384, 399, 399, 415, 420, 427, 458, 521, 521, 533, 536, 541, 547, 551, 552, 577, 579, 587, 600, 920, 922, 922, 925, 953, 963, 965, 968, 970, 984, 1013, 1020, 1026, 1033, 1038, 1082], "ζ = 1": [16, 37, 38, 45, 49, 50, 51, 53, 58, 58, 62, 63, 79, 82, 83, 86, 91, 97, 97, 103, 112, 112, 125, 129, 130, 133, 143, 147, 152, 166, 175, 182, 190, 200, 202, 202, 224, 224, 225, 242, 269, 269, 373, 379, 381, 384, 413, 418, 428, 453, 520, 523, 534, 538, 541, 548, 553, 555, 575, 578, 590, 601, 920, 922, 924, 925, 958, 959, 963, 969, 970, 980, 1025, 1025, 1026, 1036, 1039, 1093]}, "(0, ζ, 0)": {"ζ = 0": [0, 0, 0, 33, 34, 37, 52, 56, 58, 60, 64, 64, 75, 76, 80, 83, 90, 91, 92, 100, 101, 113, 122, 129, 133, 133, 145, 145, 145, 151, 170, 172, 183, 188, 192, 194, 211, 218, 231, 243, 248, 263, 381, 392, 406, 415, 422, 424, 427, 463, 520, 524, 532, 538, 540, 541, 544, 554, 579, 581, 586, 599, 921, 922, 923, 927, 950, 959, 963, 966, 973, 974, 996, 1006, 1035, 1039, 1053, 1100], "ζ = 1/2*": [20, 35, 41, 44, 46, 47, 51, 52, 55, 59, 64, 69, 74, 75, 82, 84, 88, 90, 101, 101, 111, 114, 120, 126, 130, 136, 139, 152, 152, 172, 173, 178, 187, 192, 195, 200, 203, 228, 232, 241, 246, 256, 382, 388, 394, 400, 418, 423, 436, 444, 519, 523, 534, 540, 544, 545, 549, 551, 573, 586, 587, 601, 919, 921, 924, 926, 954, 961, 964, 965, 976, 983, 997, 1017, 1030, 1039, 1046, 1096], "ζ = 1": [16, 37, 38, 45, 49, 50, 51, 53, 58, 58, 62, 63, 79, 82, 83, 86, 91, 97, 97, 103, 112, 112, 125, 129, 130, 133, 143, 147, 152, 166, 175, 182, 190, 200, 202, 202, 224, 224, 225, 242, 269, 269, 373, 379, 381, 384, 413, 418, 428, 453, 520, 523, 534, 538, 541, 548, 553, 555, 575, 578, 590, 601, 920, 922, 924, 925, 958, 959, 963, 969, 970, 980, 1025, 1025, 1026, 1036, 1039, 1093]}, "(0, 0, ζ)": {"ζ = 0": [0, 0, 0, 33, 34, 37, 52, 56, 58, 60, 62, 64, 76, 78, 80, 83, 90, 91, 92, 92, 109, 113, 129, 133, 133, 134, 143, 145, 145, 153, 169, 170, 183, 186, 190, 192, 211, 212, 228, 231, 243, 285, 381, 392, 406, 415, 421, 424, 427, 463, 521, 528, 532, 538, 538, 541, 550, 554, 579, 581, 582, 586, 921, 921, 922, 927, 959, 961, 963, 967, 973, 996, 1002, 1026, 1026, 1035, 1039, 1066], "ζ = 1/4*": [17, 23, 30, 33, 38, 39, 51, 57, 57, 60, 62, 67, 70, 77, 80, 84, 86, 89, 91, 92, 108, 109, 128, 132, 133, 140, 142, 149, 149, 151, 167, 169, 179, 186, 188, 191, 209, 210, 228, 230, 249, 280, 383, 390, 408, 416, 418, 428, 434, 458, 522, 527, 532, 535, 540, 542, 551, 554, 579, 580, 583, 586, 921, 922, 922, 926, 960, 962, 963, 967, 971, 983, 1014, 1024, 1026, 1034, 1044, 1063], "ζ = 1/2": [26, 26, 34, 34, 43, 43, 56, 56, 61, 61, 64, 64, 72, 72, 81, 81, 85, 85, 91, 91, 106, 106, 130, 130, 138, 138, 147, 147, 153, 153, 161, 161, 184, 184, 189, 189, 206, 206, 229, 229, 265, 265, 386, 386, 411, 411, 426, 426, 447, 447, 525, 525, 533, 533, 542, 542, 553, 553, 578, 578, 585, 585, 921, 921, 924, 924, 961, 961, 966, 966, 972, 972, 1022, 1022, 1030, 1030, 1054, 1054]}}, "density_of_states": {"bin_width_cm-1": 100, "percent_of_modes": [25, 21, 9, 4, 6, 15, 0, 0, 0, 13, 7]}, "mean_frequency_cm-1": 395, "mean_frequency_by_element_cm-1": {"Pb": 74, "P": 618, "O": 459}, "debye_temperature_of_the_mean_frequency_K": 757, "widest_gap_cm-1": 317, "branch_groups": [{"branches": 42, "range_cm-1": [0, 289], "kinetic_energy_percent": {"O": 48, "Pb": 43}}, {"branches": 8, "range_cm-1": [370, 463], "kinetic_energy_percent": {"O": 98}}, {"branches": 8, "range_cm-1": [519, 555], "kinetic_energy_percent": {"O": 76, "P": 24}}, {"branches": 4, "range_cm-1": [571, 602], "kinetic_energy_percent": {"O": 78, "P": 22}}, {"branches": 4, "range_cm-1": [919, 927], "kinetic_energy_percent": {"O": 97}}, {"branches": 12, "range_cm-1": [950, 1100], "kinetic_energy_percent": {"O": 57, "P": 43}}], "zero_point_energy_meV_per_atom": 73.4, "vibrational_free_energy_meV_per_atom": {"50 K": 73, "100 K": 69, "200 K": 53, "298 K": 31, "600 K": -73, "1000 K": -265}, "vibrational_entropy_J_per_K_mol_atoms": {"50 K": 4.3, "100 K": 10.1, "200 K": 19.0, "298 K": 25.6, "600 K": 39.8, "1000 K": 51.6}, "isochoric_heat_capacity_J_per_K_mol_atoms": {"50 K": 6.3, "100 K": 10.5, "200 K": 15.1, "298 K": 18.0, "600 K": 22.3, "1000 K": 23.9}, "isochoric_specific_heat_at_298_K_J_per_g_K": 0.289, "mean_on_site_force_constant_N_per_m": {"Pb": 99, "P": 947, "O": 294}, "rms_displacement_along_one_axis_at_298_K_Å": {"Pb": 0.117, "P": 0.098, "O": 0.132}, "rms_displacement_along_one_axis_at_0_K_Å": {"Pb": 0.038, "P": 0.044, "O": 0.066}, "rms_displacement_by_axis_at_298_K_Å": {"Pb": {"a": 0.115, "b": 0.116, "c": 0.127}, "P": {"a": 0.107, "b": 0.091, "c": 0.09}, "O": {"a": 0.137, "b": 0.125, "c": 0.13}}}, "measured": ["Measured: heat capacity 61.9 cal/(mol K), or 19.9 J/(K·mol of atoms) (298 K).", "Measured: heat capacity 256 J/(mol K) (298.15 K).", "Measured: standard entropy 84.4 cal/(mol K) (298 K).", "Measured: standard entropy 84.45 cal/(mol K) (single crystal, 298 K)."], "ground_state": {"method": "r²SCAN", "program": "dft", "energy_above_hull_meV_per_atom": 0, "magnetic_order": "none"}, "notes_on_the_results": {"notes": ["For the interpolation, each force constant, apart from the dipoles' part, which is summed by Ewald's method, is shared among its pair's periodic images, with weights that fall as the seventh power of their distance, and the shares are then adjusted to meet Born and Huang's conditions of rotational invariance and zero stress. That leaves the modes at the superlattice's own wavevectors as they were calculated.", "The zone's boundary is listed only where a wave doubles the cell. The softest mode there has 85% of its kinetic energy on Pb and 10% on O, and moves the atoms mostly along b. Pb moves furthest.", "The dispersion's lines are in the reciprocal axes of the conventional cell, and run from Γ up to the wave that doubles the primitive cell. A point with * is interpolated, which is least sure for the lowest branches, and can make a real mode imaginary, or an imaginary one real. At ζ = 0 the longitudinal modes have their shift for that direction."]}, "run_times": {"this_property": ["r²SCAN single point (26 atoms, 32 k-points): 22 s on 4 vCPUs (AMD EPYC).", "r²SCAN single point, 178 runs: from 9 s (26 atoms, 32 k-points) to 27 s (52 atoms, 16 k-points) on 16 vCPUs (AMD EPYC), summing to 53 min.", "r²SCAN DFPT permittivity and Born charges with their ground state (26 atoms, 30 k-points, further k-points of its own for the field's response): 26 s on 16 vCPUs (AMD EPYC).", "phonopy, phonon spectrum and thermal properties from given force constants (26 atoms): 6 s on 4 vCPUs (AMD EPYC).", "phonopy, phonon spectrum and thermal properties from given force constants (26 atoms): 66 s on 1 vCPU (Intel Xeon).", "phonopy, phonon density of states from given force constants (26 atoms): 18 s on 1 vCPU (Intel Xeon).", "phonopy, phonon dispersion from given force constants (26 atoms): 1 s on 1 vCPU (Intel Xeon).", "Together these used 14 vCPU-hours."]}}